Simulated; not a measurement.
{"formula": "CdAl4O7", "space_group": "C2/c", "property": "infrared spectrum", "method": {"name": "r²SCAN, from the harmonic vibrations at Γ and the Born charges", "program": "dft", "known_error": "In our tests of r²SCAN on 200 measured infrared and Raman lines of 41 crystals, half of the frequencies were within 1.6% and nine in ten within 7%, soft ones worst, but no intensity was compared with a measurement."}, "notes": ["By symmetry, the optical modes are 17Ag + 19Bg, seen in Raman spectra alone; and 16Au + 17Bu, seen in infrared spectra alone.", "Only a few kinds of bond are examined in naming a mode's motion, so it may also stretch others.", "The lines are at their harmonic, transverse frequencies. Stability away from Γ wasn't calculated. Intensities are areas, averaged over directions and for a mole of the formula as it's written. A relative one has the largest as 100, and is null where symmetry forbids the line. Brackets give the direction of the field that is absorbed. Only the main shares of the kinetic energy are given.", "The remaining notes are on the crystal's structure and ground state.", "The gap in r²SCAN is typically 20 to 30% too narrow, by our tests."], "caution": "Some of these results are doubtful; see the notes after them.", "structure": {"cell": {"a": 12.629, "b": 8.854, "c": 5.417, "beta": 105.39}, "sites": [["Cd", "4e", 0, 0.2101, 0.25], ["Al", "8f", 0.1226, 0.4383, 0.7388], ["Al", "8f", 0.1578, 0.0835, 0.8159], ["O", "4e", 0, 0.4712, 0.25], ["O", "8f", 0.1144, 0.0652, 0.0963], ["O", "8f", 0.1162, 0.2504, 0.648], ["O", "8f", 0.1962, 0.4461, 0.0715]], "relaxed_in": "r²SCAN", "starting_structure": "a calculated one from the Materials Project"}, "values": {"infrared_active_lines": 33, "strongest_line_cm-1": 759, "its_intensity_km_per_mol": 1257, "total_intensity_km_per_mol": 7801, "highest_polar_longitudinal_frequency_cm-1": 988, "lines": [{"frequency_cm-1": 94, "symmetry": "Bg", "relative_intensity": null, "raman_active": true, "kinetic_energy": "Cd 74%, O 20%"}, {"frequency_cm-1": 99, "symmetry": "Ag", "relative_intensity": null, "raman_active": true, "kinetic_energy": "Cd 82%"}, {"frequency_cm-1": 104, "symmetry": "Bg", "relative_intensity": null, "raman_active": true, "kinetic_energy": "Cd 88%"}, {"frequency_cm-1": 113, "symmetry": "Bu (⊥ b)", "relative_intensity": 27, "raman_active": false, "kinetic_energy": "O 86%"}, {"frequency_cm-1": 133, "symmetry": "Bu (⊥ b)", "relative_intensity": 7, "raman_active": false, "kinetic_energy": "Cd 44%, O 35%, Al 20%"}, {"frequency_cm-1": 138, "symmetry": "Ag", "relative_intensity": null, "raman_active": true, "kinetic_energy": "Al 54%, O 45%"}, {"frequency_cm-1": 145, "symmetry": "Bu (⊥ b)", "relative_intensity": 3, "raman_active": false, "kinetic_energy": "O 51%, Cd 37%"}, {"frequency_cm-1": 154, "symmetry": "Au (∥ b)", "relative_intensity": 6, "raman_active": false, "kinetic_energy": "Cd 61%, O 25%"}, {"frequency_cm-1": 161, "symmetry": "Bg", "relative_intensity": null, "raman_active": true, "kinetic_energy": "O 56%, Al 22%, Cd 22%"}, {"frequency_cm-1": 175, "symmetry": "Bu (⊥ b)", "relative_intensity": 1, "raman_active": false, "kinetic_energy": "O 44%, Cd 35%, Al 21%"}, {"frequency_cm-1": 175, "symmetry": "Ag", "relative_intensity": null, "raman_active": true, "kinetic_energy": "O 57%, Al 41%"}, {"frequency_cm-1": 185, "symmetry": "Bg", "relative_intensity": null, "raman_active": true, "kinetic_energy": "Al 59%, O 39%"}, {"frequency_cm-1": 196, "symmetry": "Au (∥ b)", "relative_intensity": 0, "raman_active": false, "kinetic_energy": "O 79%, Al 21%"}, {"frequency_cm-1": 205, "symmetry": "Ag", "relative_intensity": null, "raman_active": true, "kinetic_energy": "O 67%, Al 30%"}, {"frequency_cm-1": 206, "symmetry": "Bg", "relative_intensity": null, "raman_active": true, "kinetic_energy": "O 71%, Al 26%"}, {"frequency_cm-1": 229, "symmetry": "Au (∥ b)", "relative_intensity": 0, "raman_active": false, "kinetic_energy": "O 86%"}, {"frequency_cm-1": 243, "symmetry": "Ag", "relative_intensity": null, "raman_active": true, "kinetic_energy": "O 49%, Al 48%"}, {"frequency_cm-1": 244, "symmetry": "Bg", "relative_intensity": null, "raman_active": true, "kinetic_energy": "O 63%, Al 31%"}, {"frequency_cm-1": 249, "symmetry": "Bu (⊥ b)", "relative_intensity": 3, "raman_active": false, "kinetic_energy": "O 54%, Al 42%"}, {"frequency_cm-1": 265, "symmetry": "Bu (⊥ b)", "relative_intensity": 18, "raman_active": false, "kinetic_energy": "O 65%, Al 34%"}, {"frequency_cm-1": 276, "symmetry": "Ag", "relative_intensity": null, "raman_active": true, "kinetic_energy": "O 74%, Al 23%"}, {"frequency_cm-1": 296, "symmetry": "Bu (⊥ b)", "relative_intensity": 2, "raman_active": false, "kinetic_energy": "Al 54%, O 43%"}, {"frequency_cm-1": 302, "symmetry": "Bg", "relative_intensity": null, "raman_active": true, "kinetic_energy": "O 56%, Al 43%"}, {"frequency_cm-1": 308, "symmetry": "Au (∥ b)", "relative_intensity": 2, "raman_active": false, "kinetic_energy": "O 59%, Al 41%"}, {"frequency_cm-1": 328, "symmetry": "Ag", "relative_intensity": null, "raman_active": true, "kinetic_energy": "O 67%, Al 27%"}, {"frequency_cm-1": 330, "symmetry": "Au (∥ b)", "relative_intensity": 1, "raman_active": false, "kinetic_energy": "O 62%, Al 37%"}, {"frequency_cm-1": 336, "symmetry": "Bg", "relative_intensity": null, "raman_active": true, "kinetic_energy": "O 73%, Al 27%"}, {"frequency_cm-1": 344, "symmetry": "Bu (⊥ b)", "relative_intensity": 6, "raman_active": false, "kinetic_energy": "O 79%, Al 21%"}, {"frequency_cm-1": 350, "symmetry": "Au (∥ b)", "relative_intensity": 3, "raman_active": false, "kinetic_energy": "O 57%, Al 42%"}, {"frequency_cm-1": 356, "symmetry": "Ag", "relative_intensity": null, "raman_active": true, "kinetic_energy": "O 75%, Al 25%"}, {"frequency_cm-1": 391, "symmetry": "Au (∥ b)", "relative_intensity": 0, "raman_active": false, "kinetic_energy": "O 63%, Al 36%"}, {"frequency_cm-1": 416, "symmetry": "Bg", "relative_intensity": null, "raman_active": true, "kinetic_energy": "O 64%, Al 35%"}, {"frequency_cm-1": 418, "symmetry": "Bu (⊥ b)", "relative_intensity": 14, "raman_active": false, "kinetic_energy": "O 63%, Al 35%"}, {"frequency_cm-1": 420, "symmetry": "Bg", "relative_intensity": null, "raman_active": true, "kinetic_energy": "O 56%, Al 41%"}, {"frequency_cm-1": 424, "symmetry": "Ag", "relative_intensity": null, "raman_active": true, "kinetic_energy": "O 65%, Al 34%"}, {"frequency_cm-1": 442, "symmetry": "Bg", "relative_intensity": null, "raman_active": true, "kinetic_energy": "O 78%, Al 21%"}, {"frequency_cm-1": 445, "symmetry": "Bu (⊥ b)", "relative_intensity": 0, "raman_active": false, "kinetic_energy": "Al 61%, O 38%"}, {"frequency_cm-1": 452, "symmetry": "Au (∥ b)", "relative_intensity": 6, "raman_active": false, "kinetic_energy": "Al 59%, O 41%"}, {"frequency_cm-1": 461, "symmetry": "Ag", "relative_intensity": null, "raman_active": true, "kinetic_energy": "O 66%, Al 34%"}, {"frequency_cm-1": 531, "symmetry": "Au (∥ b)", "relative_intensity": 23, "raman_active": false, "kinetic_energy": "O 68%, Al 32%"}, {"frequency_cm-1": 555, "symmetry": "Bu (⊥ b)", "relative_intensity": 58, "raman_active": false, "kinetic_energy": "O 63%, Al 36%"}, {"frequency_cm-1": 558, "symmetry": "Bg", "relative_intensity": null, "raman_active": true, "kinetic_energy": "Al 62%, O 38%"}, {"frequency_cm-1": 573, "symmetry": "Ag", "relative_intensity": null, "raman_active": true, "kinetic_energy": "O 68%, Al 32%"}, {"frequency_cm-1": 587, "symmetry": "Au (∥ b)", "relative_intensity": 3, "raman_active": false, "kinetic_energy": "Al 84%, O 16%"}, {"frequency_cm-1": 635, "symmetry": "Ag", "relative_intensity": null, "raman_active": true, "kinetic_energy": "Al 72%, O 28%", "motion": "stretches Al–O"}, {"frequency_cm-1": 638, "symmetry": "Bg", "relative_intensity": null, "raman_active": true, "kinetic_energy": "Al 52%, O 48%"}, {"frequency_cm-1": 639, "symmetry": "Bu (⊥ b)", "relative_intensity": 45, "raman_active": false, "kinetic_energy": "Al 57%, O 43%", "motion": "stretches Al–O"}, {"frequency_cm-1": 664, "symmetry": "Au (∥ b)", "relative_intensity": 38, "raman_active": false, "kinetic_energy": "Al 62%, O 38%", "motion": "stretches Al–O"}, {"frequency_cm-1": 666, "symmetry": "Ag", "relative_intensity": null, "raman_active": true, "kinetic_energy": "Al 55%, O 45%", "motion": "stretches Al–O"}, {"frequency_cm-1": 682, "symmetry": "Bg", "relative_intensity": null, "raman_active": true, "kinetic_energy": "Al 63%, O 37%", "motion": "stretches Al–O"}, {"frequency_cm-1": 693, "symmetry": "Bu (⊥ b)", "relative_intensity": 65, "raman_active": false, "kinetic_energy": "O 74%, Al 26%", "motion": "stretches Al–O"}, {"frequency_cm-1": 699, "symmetry": "Ag", "relative_intensity": null, "raman_active": true, "kinetic_energy": "O 68%, Al 32%", "motion": "stretches Al–O"}, {"frequency_cm-1": 710, "symmetry": "Au (∥ b)", "relative_intensity": 4, "raman_active": false, "kinetic_energy": "O 65%, Al 35%", "motion": "stretches Al–O"}, {"frequency_cm-1": 728, "symmetry": "Bg", "relative_intensity": null, "raman_active": true, "kinetic_energy": "O 84%, Al 16%", "motion": "stretches Al–O"}, {"frequency_cm-1": 739, "symmetry": "Au (∥ b)", "relative_intensity": 0, "raman_active": false, "kinetic_energy": "O 78%, Al 22%", "motion": "stretches Al–O"}, {"frequency_cm-1": 746, "symmetry": "Bg", "relative_intensity": null, "raman_active": true, "kinetic_energy": "O 79%, Al 21%", "motion": "stretches Al–O"}, {"frequency_cm-1": 752, "symmetry": "Au (∥ b)", "relative_intensity": 10, "raman_active": false, "kinetic_energy": "O 76%, Al 24%", "motion": "stretches Al–O"}, {"frequency_cm-1": 759, "symmetry": "Bu (⊥ b)", "relative_intensity": 100, "raman_active": false, "kinetic_energy": "O 74%, Al 26%", "motion": "stretches Al–O"}, {"frequency_cm-1": 790, "symmetry": "Ag", "relative_intensity": null, "raman_active": true, "kinetic_energy": "O 73%, Al 27%", "motion": "stretches Al–O"}, {"frequency_cm-1": 805, "symmetry": "Bu (⊥ b)", "relative_intensity": 63, "raman_active": false, "kinetic_energy": "O 69%, Al 31%", "motion": "stretches Al–O"}, {"frequency_cm-1": 805, "symmetry": "Ag", "relative_intensity": null, "raman_active": true, "kinetic_energy": "O 70%, Al 30%", "motion": "stretches Al–O"}, {"frequency_cm-1": 810, "symmetry": "Bg", "relative_intensity": null, "raman_active": true, "kinetic_energy": "O 81%, Al 19%", "motion": "stretches Al–O"}, {"frequency_cm-1": 823, "symmetry": "Au (∥ b)", "relative_intensity": 12, "raman_active": false, "kinetic_energy": "O 77%, Al 23%", "motion": "stretches Al–O"}, {"frequency_cm-1": 828, "symmetry": "Bg", "relative_intensity": null, "raman_active": true, "kinetic_energy": "O 74%, Al 26%", "motion": "stretches Al–O"}, {"frequency_cm-1": 856, "symmetry": "Bu (⊥ b)", "relative_intensity": 8, "raman_active": false, "kinetic_energy": "O 77%, Al 23%", "motion": "stretches Al–O"}, {"frequency_cm-1": 884, "symmetry": "Au (∥ b)", "relative_intensity": 88, "raman_active": false, "kinetic_energy": "O 76%, Al 24%", "motion": "stretches Al–O"}, {"frequency_cm-1": 886, "symmetry": "Bg", "relative_intensity": null, "raman_active": true, "kinetic_energy": "O 75%, Al 25%", "motion": "stretches Al–O"}, {"frequency_cm-1": 922, "symmetry": "Ag", "relative_intensity": null, "raman_active": true, "kinetic_energy": "O 75%, Al 25%", "motion": "stretches Al–O"}, {"frequency_cm-1": 926, "symmetry": "Bu (⊥ b)", "relative_intensity": 3, "raman_active": false, "kinetic_energy": "O 74%, Al 26%", "motion": "stretches Al–O"}]}, "ground_state": {"method": "r²SCAN", "program": "dft", "energy_above_hull_meV_per_atom": 20, "magnetic_order": "none"}, "notes_on_the_results": {"notes": ["The second strongest line, at 884 cm⁻¹, is 88% as strong as the strongest, so a small error could make them change places.", "The Born charges, as means over directions and each element's atoms, are 2.30 for Cd, 2.66 for Al and −1.85 for O. A line's dipole needn't follow from the mean Born charges, since their principal values run from −2.33 to −1.22 for O."]}, "run_times": {"this_property": ["r²SCAN DFPT Γ-point phonons, permittivity and Born charges with their ground state (24 atoms, 36 k-points, further k-points of its own for the field's response): 1.8 min on 4 vCPUs (Intel Xeon 6975P-C)."]}}